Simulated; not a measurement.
{"formula": "MnTh2N3", "space_group": "Immm", "property": "magnetic ground state among collinear orders", "method": {"name": "r²SCAN", "program": "dft", "known_error": "On metals of V to Ni other than oxides and halides in our tests, it told rightly whether a magnet has a net moment or is an antiferromagnet in 82 of 96, made strong magnets' net moments 14% too large on average, and gave moments to 13 of 22 that have no magnetic order. Its competing phases and elements may have used one too. Put on one zero, their energies agreed within 0.13 meV per atom in nine of ten, but about one magnetic run in fifty ended in another state."}, "notes": ["The moments are spins alone, and a site's is that within a sphere whose radius is about 0.4 of its atom's shortest bond.", "The values with spin–orbit coupling rest on a further run, with no atom moved and the spins started along c. All the others leave it out.", "r²SCAN can give a metal moments that are too large, or that the real one lacks, and can choose the wrong order."], "caution": "Some of these results are doubtful; see the notes after them.", "values": {"magnetic_order": "antiferromagnetic", "kind_of_order_is_decided_in_this_method": true, "net_moment_μB_per_formula_unit": 0.0, "site_moments_μB": {"Mn": [2.39, -2.39]}, "with_spin_orbit": {"sizes_of_spin_moments_μB": {"Mn": 2.37}}, "without_it_on_the_same_k_points": {"sizes_of_spin_moments_μB": {"Mn": 2.38}}, "list_of_orders": [{"order": "the ground state's order (spins opposed in none of the Mn–Mn pairs at 3.54 Å, all at 3.87 Å and half at 6.88 Å)", "energy_meV_per_magnetic_atom": -43}, {"order": "parallel spins", "energy_meV_per_magnetic_atom": 0}, {"order": "spins opposed in none of the Mn–Mn pairs at 3.54 Å, none at 3.87 Å and all at 6.88 Å", "energy_meV_per_magnetic_atom": 12.5}, {"order": "spins opposed in all of the Mn–Mn pairs at 3.54 Å, all at 3.87 Å and half at 6.88 Å", "energy_meV_per_magnetic_atom": 72}]}, "structure": {"cell": {"a": 3.561, "b": 3.805, "c": 12.781}, "sites": [["Mn", "2a", 0, 0, 0], ["Th", "4i", 0, 0, 0.3546], ["N", "2d", 0.5, 0, 0.5], ["N", "4i", 0, 0, 0.1633]], "relaxed_in": "r²SCAN", "starting_structure": "a calculated one from the Materials Project"}, "ground_state": {"method": "r²SCAN", "program": "dft", "energy_above_hull_meV_per_atom": 0}, "notes_on_the_results": {"notes": ["By their coarse meshes of k-points, the list's energies can be several meV off.", "Spins are parallel out to 3.56 Å, and opposed in all of the Mn–Mn pairs at 3.80 Å and in all at 5.21 Å. The spins form alternating (011) layers, 3.6 Å apart. The pairs that N bridges at over 140° are Mn–N–Mn at 3.80 Å (180°), all opposed.", "This is the lowest state found from six collinear starts. The list's distances and energies, per Mn, are from rougher runs with fewer k-points, on the structure relaxed from parallel spins. With the two compared states relaxed and with the full k-points, this state lies 75 meV per Mn below parallel spins. The list leaves out further states, from +203 up."]}}